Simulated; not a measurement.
{"material": "amorphous Si₄₈B₁₈Zn₁₈K₁₆ oxide", "nominal_atomic_percent": {"B": 7.23, "K": 6.43, "O": 59.84, "Si": 19.28, "Zn": 7.23}, "how_its_cells_were_made": "The learned potential PET-MAD-S 1.6 cooled 6 melts of about 100 atoms (starting temperature 4100 to 4400 K) at 110 to 120 K/ps, with its pressure corrected to DFT's, to 45% of their starting temperature, and then to 300 K in a few ps. VASP, in r²SCAN+rVV10 without spin, then relaxed each glass's atoms and volume at 0 K. Springs kept the hot anions from pairing. So fast a quench leaves more disorder than a real glass has, and the composition may really crystallise or unmix.", "cell": "Number 6 of 6. One cell's values scatter about the glass's.", "atoms_in_the_cell": {"B": 7, "K": 7, "O": 59, "Si": 19, "Zn": 7}, "structure": {"method": "A learned potential's quench, last relaxed in r²SCAN+rVV10 by our DFT code.", "cubic_cell_side_angstrom": 11.51, "positions_angstrom": {"B": [[6.65, 6.37, 8.71], [11.24, 8.59, 11.39], [4.93, 1.93, 6.1], [9.81, 4.02, 10.14], [11.2, 8.7, 2.29], [6.3, 3.16, 1.07], [7.63, 10.95, 9.78]], "K": [[1.66, 9.81, 9.38], [7.51, 2.58, 8.34], [1.75, 5.96, 0.04], [6.22, 11.18, 1.26], [7.39, 2.55, 4.19], [1.74, 11.47, 1.45], [8.2, 7.18, 1.7]], "O": [[1.3, 6.5, 6.7], [6.09, 6.08, 9.93], [6.45, 3.8, 11.35], [11.15, 11.02, 4.74], [4.36, 1.41, 4.85], [6.77, 8.7, 3.84], [0.38, 1.45, 3.15], [11.07, 4.22, 10.78], [5.89, 0.93, 6.67], [5.35, 3.63, 1.96], [0.17, 7.72, 10.45], [4.11, 10.28, 5.17], [4.94, 10.13, 7.7], [2.38, 4.93, 4.86], [1.47, 1.72, 8.06], [4.33, 5.24, 0.13], [7.23, 9.67, 10.17], [7.1, 2.13, 1.41], [10.6, 2.06, 5.35], [2.93, 8.57, 6.99], [7.14, 11.41, 8.58], [8.83, 7.59, 10.64], [7.19, 7.61, 8.51], [10.49, 2.48, 7.93], [9.93, 6.97, 7.62], [0.3, 8.78, 7.42], [9.75, 9.04, 5.9], [1.24, 6.59, 3.14], [0.11, 1.67, 10.23], [0.6, 4.1, 3.08], [6.19, 11.3, 3.95], [9.31, 9.25, 8.6], [3.06, 4.91, 2.33], [7.05, 10.11, 6.19], [9.45, 5.0, 9.27], [3.03, 4.68, 7.38], [3.4, 8.14, 3.3], [1.29, 8.5, 4.96], [9.27, 4.09, 6.23], [3.71, 1.97, 7.09], [4.85, 3.86, 9.26], [3.92, 11.35, 2.65], [6.74, 5.47, 7.68], [8.62, 10.6, 4.15], [0.88, 2.63, 0.97], [10.31, 8.88, 3.31], [8.49, 0.14, 10.54], [2.57, 11.06, 7.18], [11.32, 9.95, 11.26], [11.07, 11.39, 8.46], [1.57, 1.2, 5.45], [9.05, 2.96, 10.4], [5.56, 3.17, 6.02], [1.02, 9.05, 2.44], [9.92, 2.86, 2.05], [5.49, 6.24, 2.35], [2.05, 3.54, 10.32], [0.51, 4.04, 6.5], [10.78, 8.11, 1.14]], "Si": [[5.39, 4.71, 10.5], [3.68, 9.99, 6.68], [4.58, 5.06, 1.76], [0.16, 1.04, 4.7], [7.1, 10.1, 4.55], [1.45, 8.07, 6.5], [0.68, 3.03, 10.92], [1.86, 8.08, 3.49], [1.82, 5.0, 6.38], [10.18, 8.53, 7.37], [2.37, 1.12, 6.84], [10.01, 9.89, 4.55], [10.59, 3.25, 6.48], [11.47, 1.39, 8.63], [11.48, 2.8, 2.31], [8.12, 8.46, 9.54], [1.83, 5.1, 3.37], [6.25, 11.02, 7.27], [4.54, 0.0, 4.08]], "Zn": [[10.31, 6.65, 9.68], [10.16, 10.85, 10.06], [3.02, 3.27, 8.74], [5.2, 7.82, 3.38], [8.81, 2.33, 0.6], [8.74, 5.46, 7.4], [5.06, 4.44, 7.27]]}}, "density": {"method": "The volume that VASP's r²SCAN+rVV10 gave after the learned potential's quench.", "known_error": "It was 4% from the measured density (root mean square) in 45 oxide glasses and dense films.", "g_per_cm3": 2.49}, "thermal_conductivity": {"method": "Calculated by the harmonic theory of Allen and Feldman, in r²SCAN+rVV10 without spin, by our plane-wave PAW DFT code. That relaxed the cell's atoms again at its volume, to 0.003 eV/Å, and found its force constants by perturbation theory, at 500 eV and Γ. They were interpolated to 4×4×4 wavevectors, with the long-ranged forces of the Born charges. A mode's diffusivity sums its couplings to the others by the heat flux, and we gave that sum's delta function a Gaussian's standard deviation of 1.4 meV, which is four spacings of the lower half of the modes. The modes have Bose–Einstein statistics, and the structure is frozen at every temperature. Anharmonicity, the long free paths of sound waves, any electrons' heat and a film's interfaces are left out.", "known_error": "It usually reads low, and it failed its check on films. For about 55 bulk oxide glasses at room temperature, it gave a median 0.8 of the measured value, and 0.65 to 1.1 for eight in ten. About a quarter of those were measured as diffusivities, which we multiplied by our own heat capacities. For 19 oxide and nitride films the median was 0.8 too, but that range was 0.5 to 1.6, and it predicted the changes between one laboratory's films no better than assuming none. In–Zn and In–Ga–Zn oxides read 0.45 to 0.75, and no oxide of Hf or Zr could be checked. Other temperatures are nearly unchecked, and the cold values can be much lower still, as Si₃N₄'s was at 100 K.", "cautions": ["Some of these results are doubtful; see the notes after them."], "at_300_k_w_per_m_k": 0.562, "along_x_y_and_z_at_300_k_w_per_m_k": [0.577, 0.564, 0.546], "by_temperature_w_per_m_k": {"100 K": 0.339, "150 K": 0.429, "200 K": 0.488, "250 K": 0.53, "300 K": 0.562, "400 K": 0.608, "500 K": 0.638, "600 K": 0.658}, "notes_on_the_results": {"cautions": ["In this cell, some interpolated modes away from Γ are imaginary, and are left out."]}}, "dielectric_response": {"method": "Perturbation theory in r²SCAN+rVV10 by our DFT code, on a shifted 2×2×2 mesh, with the ions' part from the harmonic modes at Γ. One soft mode can dominate that part in a cell.", "known_error": "These weren't themselves checked against measurements. In 356 oxide cells both constants were a median 2% above those of a method in VASP, whose static constant erred by about 25% against measured oxides. That one was 1.6 to 1.8 times too high for five of nine films with much La or Zr, and only 0.4 to 0.6 of the four highest measured constants, those of Nb₂O₅, SrTa₂O₆, LaLuO₃ and a bismuth borate.", "electronic_dielectric_constant": 2.25, "static_dielectric_constant": 5.79, "mean_born_charges_e": {"B": 2.12, "K": 1.18, "O": -1.63, "Si": 3.13, "Zn": 1.92}}, "run_times": ["r²SCAN+rVV10 relaxation, perturbation theory with a field and Allen–Feldman sums in our DFT code (99 atoms): 543 s on 16 vCPUs (AMD EPYC)."]}